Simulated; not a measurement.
{"step": "SiH2OH* → SiHOH* + H*", "face": "Ru(10-11)", "about": "Part of a network of reactions for the thermal atomic layer deposition of Ru on itself. The slab was cut from the crystal at rev-vdW-DF2's lattice (a = 2.711, c = 4.276 Å), and is 6.5 Å thick, with its lowest 50% of atoms held. In rev-vdW-DF2 its surface energy is 10% above that of the lowest face that was tried, (0001). In rev-vdW-DF2's tests of this slab with Cl, CO and an adatom, a finer k-mesh than the energies' moved an energy of adsorption by up to 0.02 eV (1.0%), a wider cell (where the site was the same) by 0.008 eV (0.4%), and more held layers by 0.09 eV (4.8%), where the percentages are of those energies' mean size.", "method": "Plane-wave PAW DFT in our DFT code. rev-vdW-DF2 made the structures and vibrations, from starts that learned potentials proposed, and r²SCAN+rVV10, optB88-vdW and RPBE are single points on those structures. optB88-vdW is close kin to rev-vdW-DF2, so their agreement shows little, and RPBE has no dispersion, so it binds large fragments too weakly. A star marks what is adsorbed. Each fragment is alone in its cell on a clean face, where a film that grows is crowded and rough. Energies are electronic, with no zero-point energy unless they say so. The slab is Ru56, with its lowest 28 atoms held, in a cell of 0.93 nm² by 22.5 Å, with a dipole correction. Its k-mesh is 2×2 shifted for structures and 3×3 for energies, which are extrapolated from a Gaussian smearing of 0.2 eV. Each energy had a search for lower electronic states. rev-vdW-DF2's also tested for a magnet, and the other methods have spin only where it found one. Wavenumbers are with the slab held still, so by the reduced mass the stretch of a bond to one of its atoms is too low, by up to about half where that atom is much the lighter. Reactants and products are each at their lowest found, and apart, from runs that aren't among those timed here. Atoms count as bonded within 1.22 times the sum of their covalent radii plus 0.1 Å, and hollows of different stacking aren't told apart.", "search": "The learned potential PET-MAD began 18 scans and 40 guesses with the bonds half made, and refined the lowest, which it also tried at 24 other places. Another learned potential climbed from 32 copies of the lowest tops. A second search began from a low pose of SiH2OH* that DFT had relaxed. DFT tried 5 of the lowest paths, and a lower one may exist. Moves between sites and conformers are taken to be faster than the step. One calculator jumped between all these structures, which is the likely cause of any warning on its trajectory's energy.", "known_errors": ["Against 15 barriers of small molecules on Ru, Rh, Ir and NiAl, derived from measurements (three are those of functionals that match molecular beams, one of them RPBE), the mean absolute error was 0.41 eV (46% of the mean size) in rev-vdW-DF2, 0.50 (55%) in r²SCAN+rVV10, 0.35 (39%) in optB88-vdW and 0.16 (18%) in RPBE. On average rev-vdW-DF2 put the 7 from the gas 0.56 eV (77%) too low, the 5 splittings on the surface 0.29 eV (31%) too low and the 3 recombinations 0.28 eV (22%) too high. In rev-vdW-DF2, 29 differences between them of over 0.2 eV (0.87 on average) were 58% off, and 86% had the right sign. So rev-vdW-DF2 missed our pass mark (0.2 eV and 25%, with differences under 50% off and 85% right in sign). RPBE met it. Trends between faces are barely tested. No measured case had a halogen, a precursor or a large ligand, or was on Mo or a silicide.", "A random 162 steps were searched again on PET-MAD alone, about three times as hard and from another seed. In rev-vdW-DF2 its top was over 0.1 eV lower (about 14% of a typical barrier) in 24, and that much higher in 11. Only 10 of the lower ones were converged saddles that lead to the products, and those were at most 0.5 eV lower.", "As a test of the program alone, VASP made r²SCAN+rVV10 single points on the same structures for 1099 steps of smaller fragments without spin. Its barriers differed from our DFT code's by a mean 0.004 eV (0.6% of their mean size), and by at most 0.03."], "outcome": "The top is a saddle that was converged on DFT's forces, with a negative curvature along its mode. DFT relaxations from its two sides gave the structures before and after it. Those could stop at 0.05 eV/Å, so either may be a shelf and no true minimum.", "top_above_the_reactants_eV": {"rev-vdW-DF2": 0.01, "r²SCAN+rVV10": 0.01, "optB88-vdW": 0.01, "RPBE": 0.01, "range": "0.00 eV, of values near zero (0.00 eV without RPBE)"}, "reaction_energy_eV": {"rev-vdW-DF2": -0.36, "r²SCAN+rVV10": -0.39, "optB88-vdW": -0.32, "RPBE": -0.3, "range": "0.09 eV, 26% of their mean size (0.07 eV without RPBE)", "signs": "agree"}, "rates": {"about": "By transition-state theory, at kT/h over the highest in free energy of the top and the two sides, with no tunnelling, diffusion or count of equivalent paths. Where two fragments meet, a constant is per site, and is to be multiplied by both coverages. The adsorbate's atoms vibrate harmonically on a rigid slab, with imaginary modes and those under 50 cm⁻¹ raised to that, which understates the entropy of what is loosely bound.", "°C": [200, 300, 400], "forward": {"rev-vdW-DF2_zero_point_change_to_the_top_eV": -0.02, "rev-vdW-DF2_prefactor_over_the_top_at_300_°C_per_s": "4.5e+12", "log10_rate_constant_per_s": {"rev-vdW-DF2": [12.8, 12.8, 12.8], "r²SCAN+rVV10": [12.8, 12.8, 12.8], "optB88-vdW": [12.8, 12.8, 12.8], "RPBE": [12.8, 12.8, 12.8], "range": [0.0, 0.0, 0.0], "range_without_RPBE": [0.0, 0.0, 0.0]}}, "backward": {"rev-vdW-DF2_zero_point_change_to_the_top_eV": -0.02, "rev-vdW-DF2_prefactor_over_the_top_at_300_°C_per_s": "8.9e+12", "log10_rate_constant_per_s": {"rev-vdW-DF2": [9.2, 9.9, 10.4], "r²SCAN+rVV10": [8.8, 9.6, 10.1], "optB88-vdW": [9.6, 10.3, 10.7], "RPBE": [9.8, 10.4, 10.8], "range": [1.0, 0.8, 0.7], "range_without_RPBE": [0.8, 0.7, 0.6]}}}, "in_rev-vdW-DF2": {"apart": {"SiH2OH*": "Si to 3 Ru; H to 1 Ru (×2)", "H*": "H to 3 Ru", "SiHOH*": "Si to 3 Ru; H to 1 Ru"}, "along_the_path": {"before": {"eV_against_the_top_on_the_structures_mesh": 0.0, "parting_Si3–H5_Å": 1.86, "bonded": "Si to 3 Ru; H to 1 Ru (×2)"}, "top": {"eV_against_the_top_on_the_structures_mesh": 0.0, "parting_Si3–H5_Å": 2.03, "bonded": "Si to 3 Ru; H to 1 Ru (×2)"}, "after": {"eV_against_the_top_on_the_structures_mesh": -0.22, "parting_Si3–H5_Å": 2.93, "bonded": "Si to 3 Ru; H to 1 Ru; H to 2 Ru"}}, "at_the_top": {"bonds_to_the_slab_Å": {"Si3–Ru(s)": [2.35, 2.36, 2.38], "H4–Ru(s)": [1.72], "H5–Ru(s)": [1.66]}, "own_bonds_Å": {"O1–H2": 0.97, "O1–Si3": 1.64, "Si3–H4": 1.78}, "bader_charge_e": 0.26, "bader_charges_e": {"O1": -1.38, "H2": 0.58, "Si3": 1.64, "H4": -0.38, "H5": -0.21}, "work_function_eV": {"clean": 5.2, "with_it": 4.93}, "d_band_centre_of_the_bonded_atoms_when_clean_eV": -1.38, "largest_move_of_a_slab_atom_Å": 0.16, "wavenumbers_cm-1": "120i 103 159 190 219 252 296 346 376 783 836 907 1656 1797 3715", "structure_Å": "O1 0.00 0.00 3.31; H2 -0.57 -0.71 3.65; Si3 0.31 0.00 1.69; H4 1.37 1.42 1.81; H5 1.75 -1.43 1.72; Ru(s) -0.98 0.01 -0.29; Ru(s) 1.32 -1.42 0.12; Ru(s) 1.31 1.44 0.10"}}, "run_times": ["a search for a fragment's poses with the learned potential PET-MAD (61 atoms): 120 s on 16 vCPUs (AMD EPYC).", "a search for a step's saddles with the learned potential PET-MAD, 2 runs (61 atoms): 517 to 822 s each on 16 vCPUs (AMD EPYC, Intel Xeon).", "rev-vdW-DF2 search for a saddle and its ends in our DFT code, with the learned potential PET-MAD choosing the steps, 3 runs (61 atoms): 588 to 4,029 s each on 16 vCPUs (Intel Xeon).", "rev-vdW-DF2 relaxation of a slab in our DFT code (56 atoms): 27 s on 16 vCPUs (AMD EPYC).", "rev-vdW-DF2 single point on a slab in our DFT code, with a search for lower electronic states, 3 runs (56 to 61 atoms): 19 to 374 s each on 16 vCPUs (AMD EPYC).", "r²SCAN+rVV10 single point on a slab in our DFT code, with a search for lower electronic states, 2 runs (56 to 61 atoms): 99 to 134 s each on 16 vCPUs (AMD EPYC).", "optB88-vdW single point on a slab in our DFT code, with a search for lower electronic states, 2 runs (56 to 61 atoms): 45 to 77 s each on 16 vCPUs (AMD EPYC).", "RPBE single point on a slab in our DFT code, with a search for lower electronic states, 2 runs (56 to 61 atoms): 36 to 65 s each on 16 vCPUs (AMD EPYC, Intel Xeon).", "searches for saddles and their ends with a learned potential, and not DFT (61 atoms): 13 s on one shared H100.", "rev-vdW-DF2 force constants of an adsorbate by finite differences in our DFT code (61 atoms): 487 s on 16 vCPUs (Intel Xeon)."]}